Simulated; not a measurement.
{"formula": "K3Sc2HfTe6", "space_group": "C2/m", "property": "orbital make-up of the electronic states", "method": {"name": "r²SCAN+rVV10, with Löwdin's projections of the states", "program": "our DFT code", "known_error": "In our tests on 61 crystals, our DFT code and VASP agreed within 0.05 eV on a centre and 1 point on a share nine times in ten, but another choice of orbitals often changes a share by 10 to 60% of itself, and typically moves a centre by 0.1 eV, or by 0.3 for an early metal's d and 0.7 for a metal's p."}, "notes": ["Our DFT code projects the states on free atoms' orbitals, made orthogonal by Löwdin's method, and our own script averages over energy, so counts and shares are approximate.", "A shell's centre is the mean energy of the middle 80% of its filled states, over all its element's atoms, and its marks are the means around their 10% and 90% points. Its count includes its share of the bonds, so a formally empty shell has one too.", "Energies are from the Fermi level, and states are counted down to −17 eV. A shell may have gaps between its marks, so its centre is a mean and needn't be a level. Weight in a distant band can pull a mark far out, and the centre too.", "Densities of states are of both spins, and are converged to about 5%, except beside narrow peaks and in dips. Those at the Fermi level are averaged over about 0.1 eV, so beside a steep edge they take in its tail.", "The empty d shell of K isn't projected on, though those of Ca, Sr and Ba are. So the other atoms' figures take in part of that weight, and can read up to about a fifth higher than they would beside one of those three.", "The rest of the states lies in shells that aren't named, such as most elements' outer s, or in no orbital, as between the atoms. Most metals' empty p shells aren't projected on, so their neighbours' counts and shares take in part of that weight.", "The d shell of Sc is wide enough to take in part of the neighbours' states, so its weight in the filled states and at the Fermi level can be too high.", "These states are calculated without spin–orbit coupling, which would split Hf 5d and Te 5p."], "values": {"filled_shells": {"K 3p": {"electrons_per_atom": 6.0, "centre_eV": -15.55, "lower_mark_eV": -15.7, "upper_mark_eV": -15.5}, "Sc 3d": {"electrons_per_atom": 1.7, "centre_eV": -3.16, "lower_mark_eV": null, "upper_mark_eV": -0.6}, "Hf 5d": {"electrons_per_atom": 2.8, "centre_eV": null, "lower_mark_eV": null, "upper_mark_eV": -0.9}, "Te 5s": {"electrons_per_atom": 1.8, "centre_eV": -11.91, "lower_mark_eV": -12.5, "upper_mark_eV": -11.1}, "Te 5p": {"electrons_per_atom": 4.8, "centre_eV": -3.52, "lower_mark_eV": -4.9, "upper_mark_eV": -2.3}}, "states_at_the_fermi_level_per_eV_per_atom": 0.44, "mean_states_per_eV_per_atom_in_ranges_from_the_fermi_level": {"−1.5 to 0 eV": 0.065, "−0.3 to 0 eV": 0.28, "0 to 0.3 eV": 0.56, "0 to 1.5 eV": 0.94}, "shares_at_the_fermi_level_percent": {"Sc 3d": 47, "Hf 5d": 34, "Te 5p": 8, "Te 5s": 1, "the rest": 11}, "states_at_the_fermi_level_per_eV_per_atom_of_its_element": {"Sc 3d": 1.24, "Hf 5d": 1.8, "Te 5s": 0.005, "Te 5p": 0.07}}, "structure": {"cell": {"a": 7.321, "b": 12.682, "c": 8.481, "beta": 106.73}, "sites": [["K", "2a", 0, 0, 0], ["K", "4g", 0, 0.3317, 0], ["Sc", "4h", 0, 0.1664, 0.5], ["Hf", "2d", 0, 0.5, 0.5], ["Te", "4i", 0.2383, 0, 0.703], ["Te", "8j", 0.2322, 0.3352, 0.7023]], "relaxed_in": "r²SCAN+rVV10", "starting_structure": "a calculated one from the Alexandria database"}, "ground_state": {"method": "r²SCAN+rVV10", "program": "our DFT code", "energy_above_hull_meV_per_atom": 16, "magnetic_order": "none"}, "notes_on_the_results": {"notes": ["Part of Hf 5d lies far down, among the s bands, which pull its lower mark down to −9.0 eV, and can pull its centre too, which comes out at −3.83 eV, so neither is given as a value.", "Part of Sc 3d lies far down, among the s bands, which pull its lower mark down to −7.5 eV, so that isn't given as a value.", "Within 1.5 eV of the Fermi level the density of states, per eV and atom and averaged over about 0.1 eV, is highest (2.38) at +1.20 eV. It stays above half of that from +1.02 to +1.38 eV. Unaveraged, it is under 0.002, as in a gap or a very light band, from about −1.28 to −0.33 eV.", "The remaining notes are on the crystal's structure and ground state.", "The ground state's Fermi level lies about 0.3 eV above a gap of about 1.0 eV, with 1 electron between them for every 12 atoms."]}, "run_times": {"this_property": ["Our DFT code, r²SCAN+rVV10 single point with density of states (12 atoms, 180 k-points, 968-point k-mesh for the density of states): 93 s on 16 vCPUs (Intel Xeon)."]}}